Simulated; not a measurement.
{"formula": "AgP3S6", "space_group": "P2/c", "property": "Seebeck coefficient against doping and temperature", "of": {"carriers": "holes"}, "method": {"name": "Boltzmann equation at a constant relaxation time, on HSE06's bands with spin–orbit coupling, as our own script fitted them to its levels and r²SCAN's", "program": "The DFT code and BoltzTraP2 26.3.1", "known_error": "In our only tests with gaps over 1 eV in r²SCAN, on three oxides and TiCoSb, whose gaps reach 2.2 eV, it fell short of all 14 measured coefficients, typically by a third. Our checks add no k-points between the lines that a note describes, so a value can occasionally be off by several times what they show, above all where many bands cross near an edge, as in a supercell."}, "notes": ["Each mass is that of one parabolic band with as many holes and the same conductivity or Seebeck coefficient.", "The values without an axis are for grains of all orientations side by side. In so low a symmetry the axes are the conductivity's principal ones, which are found anew at each doping and temperature.", "While one sign of carrier conducts, the coefficient depends on how the relaxation time changes with energy, and not on its length. The second set of values has scattering in proportion to the density of states, which in doped crystals missed measurements by more, nearly always falling short, and sometimes had the wrong sign.", "The highest power factor is sought among the dopings of 10¹⁷ to 10²¹ per cm³ that give the coefficient the carriers' own sign, and leave the Fermi level within 0.5 eV of the gap.", "Doping only moves the Fermi level in the static crystal's bands, which is crude at 10²¹ per cm³. Phonon drag and polarons are left out, and whether the crystal can be so doped or so heated isn't calculated.", "The remaining notes are on the crystal's structure and ground state.", "r²SCAN+rVV10 puts Cu's and Ag's filled d levels too high, so such a compound's gap is typically 0.6 to 1.1 eV too narrow, and can close."], "values": {"net_doping_per_cm3": [1e+18, 1e+19, 1e+20, 1e+21], "seebeck_coefficient_microvolt_per_K": {"300 K": [628, 431, 246, 96], "600 K": [728, 530, 334, 147], "900 K": [768, 570, 372, 177]}, "seebeck_coefficient_with_scattering_by_density_of_states_microvolt_per_K": {"300 K": [528, 333, 160, 43], "600 K": [649, 452, 259, 93], "900 K": [711, 513, 317, 135]}, "seebeck_coefficient_by_axis_microvolt_per_K": {"best conducting": {"300 K": [632, 435, 248, 94], "600 K": [725, 527, 330, 141], "900 K": [762, 564, 366, 169]}, "second": {"300 K": [586, 389, 201, 121], "600 K": [772, 574, 375, 173], "900 K": [796, 598, 399, 198]}, "third": {"300 K": [698, 502, 318, 69], "600 K": [690, 492, 297, 125], "900 K": [748, 549, 352, 167]}}, "conductivity_over_relaxation_time_1e18_per_ohm_m_s": {"300 K": [0.019, 0.19, 1.8, 17], "600 K": [0.016, 0.16, 1.5, 14], "900 K": [0.012, 0.12, 1.2, 11]}, "conductivity_over_relaxation_time_by_axis_1e18_per_ohm_m_s": {"best conducting": {"300 K": [0.033, 0.33, 3.3, 30], "600 K": [0.028, 0.28, 2.7, 24], "900 K": [0.022, 0.22, 2.1, 19]}, "second": {"300 K": [0.016, 0.15, 1.4, 12], "600 K": [0.01, 0.1, 1.0, 11], "900 K": [0.0095, 0.095, 0.95, 9.2]}, "third": {"300 K": [0.0073, 0.074, 0.79, 8.0], "600 K": [0.0091, 0.09, 0.86, 6.3], "900 K": [0.0063, 0.063, 0.62, 5.1]}}, "fermi_level_below_the_valence_band_top_eV": {"300 K": [-0.11, -0.05, 0.01, 0.12], "600 K": [-0.3, -0.18, -0.06, 0.09], "900 K": [-0.51, -0.33, -0.15, 0.05]}, "conductivity_mass_in_electron_masses": {"300 K": [1.5, 1.5, 1.6, 1.7], "600 K": [1.8, 1.8, 1.8, 2.1], "900 K": [2.3, 2.3, 2.3, 2.5]}, "seebeck_mass_in_electron_masses": {"300 K": [2.8, 2.9, 3.1, 3.4], "600 K": [3.1, 3.1, 3.1, 3.0], "900 K": [2.8, 2.8, 2.8, 2.6]}, "highest_power_factor_over_relaxation_time_1e10_W_per_m_K2_s": {"300 K": 17, "600 K": 30, "900 K": 35}, "doping_at_that_power_factor_per_cm3": {"300 K": 6e+20, "600 K": 7e+20, "900 K": 9e+20}, "seebeck_coefficient_at_that_power_factor_microvolt_per_K": {"300 K": 129, "600 K": 174, "900 K": 186}, "gap_of_these_bands_eV": 2.52}, "structure": {"cell": {"a": 6.692, "b": 11.42, "c": 5.857, "beta": 104.94}, "sites": [["Ag", "2e", 0, 0.0472, 0.25], ["P", "2e", 0, 0.3805, 0.25], ["P", "4g", 0.1715, 0.2434, 0.7979], ["S", "4g", 0.2248, 0.2543, 0.4593], ["S", "4g", 0.2437, 0.3915, -0.0103], ["S", "4g", 0.2934, 0.0968, 0.9528]], "relaxed_in": "r²SCAN+rVV10", "starting_structure": "a calculated one from the Open Quantum Materials Database"}, "ground_state": {"method": "r²SCAN+rVV10", "program": "dft", "energy_above_hull_meV_per_atom": 44, "magnetic_order": "none"}, "notes_on_the_results": {"notes": ["The bands are r²SCAN's, corrected by a fit to HSE06's own levels at 49 k-points. Near the edges the fit misses a point that is left out of it by about 9 meV, on average.", "The bands have a gap of 2.52 eV.", "Within 0.3 eV of their top, the valence bands have maxima at the zone-boundary point k = (0.5, 0, 0) (one valley), at a point near k = (0.3, 0, −0.36) (2 valleys, 0.06 eV lower) and at the zone-boundary point k = (0.5, 0, 0) (one valley, 0.07 eV lower). Here k is in the reciprocal axes of the conventional cell. Valleys with a barrier of under 15 meV between them count as one. Where two bands cross, the interpolation can make the crossing look like a valley.", "The sums count the calculated bands' states within 1.2 eV of the band edges, with BoltzTraP2's limit on the Fermi function's argument (fd._FD_XMAX) set to 60. For the second set, our script finds the mean squared velocity at each energy in bins of 0.005 meV, on up to eight randomly shifted k-meshes.", "BoltzTraP2 interpolated the bands from 1,143 k-points that symmetry leaves distinct, and misses further points near the edges by about 2 meV. The crystal's lattice planes lie up to 11.4 Å apart, so each k-point near a band edge was put on a line of 16 across the zone, at right angles to those planes. As a check, the sums were repeated with lines of half as many, and with a Fourier series that is smoother from one line to the next, each time with other random shifts. That changes the given tables of Seebeck coefficients and conductivities by 4% or less, with a coefficient's size taken as at least 86 μV/K and at most 500."]}, "run_times": {"this_property": ["r²SCAN single point (20 atoms, 24 k-points): 11 s on 4 vCPUs (AMD EPYC).", "r²SCAN single point (20 atoms, 100 k-points): 11 s on 16 vCPUs (AMD EPYC).", "r²SCAN single point with band energies, 4 runs (20 atoms, 24 k-points): from 8 s (bands at 44 k-points) to 14 s (bands at 82 k-points) on 16 vCPUs (AMD EPYC), summing to 41 s.", "r²SCAN+SOC single point with band energies, 7 runs (20 atoms, 24 k-points): from 19 s (bands at 20 k-points) to 96 s (bands at 89 k-points) on 16 vCPUs, summing to 5.8 min.", "Gaussian-process model of a hybrid's correction to the bands, 4 runs: 2 to 3 s each on 4 vCPUs (AMD EPYC), summing to 10 s.", "HSE06+SOC single point with band energies, 4 runs (20 atoms, 12 k-points, light settings): from 63 s (bands at 9 k-points) to 3.6 min (bands at 12 k-points) on 32 vCPUs, summing to 9.7 min.", "r²SCAN+SOC single point with band energies, 9 runs (20 atoms, 24 k-points): from 72 s to 5.3 min (both of those: bands at 97 k-points) on 16 vCPUs (Intel Xeon), summing to 23 min.", "BoltzTraP2, band interpolation and Boltzmann transport, 3 runs (20 atoms, 14 bands): from 15 s (619 irreducible k-points) to 20 s (1,143 irreducible k-points) on 4 vCPUs (AMD EPYC), summing to 54 s.", "BoltzTraP2, band interpolation and search for valleys (20 atoms, 14 bands, 279 irreducible k-points): 3 s on 4 vCPUs (AMD EPYC).", "Together these used 13 vCPU-hours."]}}